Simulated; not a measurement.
{"formula": "RaSr3Pb2", "space_group": "Pmc2_1", "property": "Bader charges", "method": {"name": "r²SCAN, with Bader's analysis of the density", "program": "our DFT code", "known_error": "In our tests on over 100 crystals, our DFT code's and VASP's mean charges of an element differed by 0.01 e in the median, and by about 0.3 e at most, in perchlorates, where our DFT code's match a calculation with all the electrons."}, "notes": ["Sites are numbered by element in the order of the structure's list, and are given only where an element's atoms differ by 0.05 e or more.", "A Bader charge is not an oxidation state: in a salt it's usually smaller, and in an alloy it also counts how the atoms share the space.", "Our own script averages the atoms' charges, and gives any maximum of the density on a bond between two like atoms of a non-metal or metalloid to those atoms.", "The values leave out spin–orbit coupling.", "The remaining notes are on the crystal's structure and ground state.", "Nearly all the compounds of Ra from which the hull is built are copies of like elements' compounds, so a missing competing phase is likelier than usual.", "The ground state's two gaps alone don't show whether spin–orbit coupling has inverted the bands.", "Without spin–orbit coupling, the gap in r²SCAN of a compound of Pb, Bi or Po can be far wider than the real one, as it is in PbTe and Bi₂Te₃.", "With spin–orbit coupling a gap in r²SCAN is usually too narrow, unless the bands are inverted, so it needn't be nearer the real one than the gap without."], "structure": {"cell": {"a": 5.514, "b": 10.218, "c": 8.938}, "sites": [["Ra", "2a", 0, 0.0716, 0], ["Sr", "2a", 0, 0.3295, 0.3721], ["Sr", "2b", 0.5, 0.1803, 0.6691], ["Sr", "2b", 0.5, 0.429, 0.0462], ["Pb", "2a", 0, 0.3603, 0.7557], ["Pb", "2b", 0.5, 0.1495, 0.2813]], "relaxed_in": "r²SCAN", "starting_structure": "a guess, made by putting other elements into another crystal's structure, with its cell estimated from like compounds, by learned potentials and a fit to DFT's volumes"}, "values": {"mean_charges_e": {"Ra": 1.12, "Sr": 1.27, "Pb": -2.46}, "charges_of_unlike_sites_e": {"Sr1": 1.25, "Sr2": 1.25, "Sr3": 1.3, "Pb1": -2.5, "Pb2": -2.42}, "mean_basin_volumes_Å3": {"Ra": 39.4, "Sr": 25.3, "Pb": 68.3}}, "ground_state": {"method": "r²SCAN", "program": "our DFT code", "energy_above_hull_meV_per_atom": 11, "magnetic_order": "none"}, "run_times": {"this_property": ["Our DFT code, r²SCAN single point with Bader charges (12 atoms, 90 k-points): 62 s on 4 vCPUs (Intel Xeon)."]}}